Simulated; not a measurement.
{"material": "amorphous SiO₂/largely crystalline HfO₂ with an oxide layer of 75% Lu and 25% Be", "family": "dipole layers between amorphous silica and largely crystalline hafnia", "design": {"dopant": "Lu", "codopant": "Be", "share": 25}, "added_cations_1e14_per_cm2": {"Be": 1.81, "Lu": 5.44}, "method": "Learned potentials made this structure. NEP89 quenched the two films, and PET-MAD relaxed them, and then, with every mass set to 25 u, melted the middle of the stack at 5000 K, held it at 3200 K for 4.5 ps, cooled it to 1400 K in 9 ps and then to 100 K, and relaxed it. r²SCAN at 500 eV (PAW, Γ point, dipole correction) then relaxed it for up to 12 steps, towards 0.12 eV/Å. Atoms tagged 0 stayed where the potentials put them, and those tagged 2 moved as one body. The undoped stacks' and crystalline oxides' values were calculated beforehand in the DFT code, with the same PAW files. A threshold shift is the vacuum step of a blank, which is the same stack with a layer of HfO₂, less this stack's.", "check_against_measurements": "This method missed its check: for six elements, differences between mean shifts were 0.32 V off, where 0.25 was allowed and predicting no change gives 0.44. That supports a large change's direction, and not its size. The other quantities are unchecked. No measured shift was compared for Be. No measured shift was compared for Lu.", "limits": "There is no silicon channel, gate metal or fixed charge, and the layer was put at the interface by hand. The potentials have no explicit long-range electrostatics. PET-MAD's energies favour large dipoles more than r²SCAN's do, so it probably exaggerates differences between layers. The slab's free faces can set its gap. The melt's height is fixed by an assumed volume for each oxide, which the added thickness mostly repeats.", "note": "This is one small glass. Its step scatters from glass to glass by 0.6 to 1.2 V, depending on the layer, so only the mean of many is a prediction. A state's shares are as the DFT code divides it among the atoms, and another division would give other shares.", "zero_of_the_shifts": "The blank only adds HfO₂ to HfO₂, which should shift nothing, yet its vacuum step lies 0.26 ± 0.05 V from that of the stack with no layer, for an unknown cause. So the zero of these shifts is unsure by about that much, and those from the blank were mostly more negative than the measured ones. This layer's mean shift is negative from the blank and positive from the stack with no layer, so the calculation doesn't show which way it moves a threshold.", "threshold_shift_of_all_cells_V": {"mean": -0.246, "standard_error": 0.077, "cells": 128, "mean_from_the_stack_with_no_layer": 0.019}, "r2SCAN": {"vacuum_step_hafnia_less_silica_eV": -2.304, "slab_gap_eV": 4.024, "highest_filled_state_shares": {"O": 0.92, "Si": 0.02, "Hf": 0.0, "Be": 0.0, "Lu": 0.06}, "lowest_empty_state_shares": {"O": 0.4, "Si": 0.0, "Hf": 0.6, "Be": 0.0, "Lu": 0.0}, "threshold_shift_V": 1.201, "largest_force_left_eV_per_angstrom": 0.337, "dopants": {"Be": {"effective_coordination_number": 2.97, "oxygen_bond_angstrom": 1.561, "share_of_its_oxygens_on_Si": 0.17, "share_of_its_oxygens_on_Hf": 0.83}, "Lu": {"effective_coordination_number": 4.72, "oxygen_bond_angstrom": 2.194, "share_of_its_oxygens_on_Si": 0.61, "share_of_its_oxygens_on_Hf": 0.43}}, "Si_O_Si_bridges": 38, "oxygens_on_one_Si": 20, "O_O_bonds": 0}, "structure_from_the_learned_potentials": {"cell_angstrom": [10.5, 10.5, 29.0], "elements": "O Si O Si O O Si Si O Si O Si O O O O Si O O O O Si Si O O O Si O O O O O Si O O O O Si O O O O Si O O Si Si Si O O O Si O O Si O O O O O O Si Si O O O O O Si Si Si Si O O O O O Hf O Hf O Hf O O O O Hf O O O Hf O O O Hf Hf O O O O O Hf O O O Hf O O O O O Hf Hf Hf Hf Hf Hf O O Hf O O O O Hf Hf O Hf O O Hf O Hf O O O O Hf Hf Hf O O O O O Be O Lu Lu O O O O Lu O Lu Be O Lu O Lu O O", "tags": "1100011110000011101010000110011010101000100101000000110010011111111111001212111211112212122112111112212212221221121221222122121222221111221212111111111111111111111", "positions_angstrom": [[7.253, 8.486, 18.935], [6.906, 1.15, 10.82], [5.775, 4.204, 5.717], [0.482, 7.724, 6.36], [7.397, 4.171, 7.727], [2.582, 3.729, 10.167], [4.722, 1.852, 12.913], [1.493, 9.438, 15.25], [7.632, 6.402, 13.342], [7.151, 4.893, 6.28], [1.87, 5.605, 8.596], [2.647, 4.184, 8.606], [4.549, 8.046, 6.618], [10.038, 4.964, 7.592], [6.93, 2.392, 9.786], [4.781, 6.207, 13.954], [6.598, 6.525, 9.926], [0.224, 9.252, 5.816], [7.828, 7.53, 9.487], [6.677, 8.81, 7.731], [5.558, 1.3, 11.654], [1.114, 0.074, 6.269], [10.056, 5.0, 5.961], [2.691, 8.866, 8.522], [0.391, 0.531, 7.637], [4.608, 4.164, 15.545], [4.332, 4.626, 14.025], [0.072, 7.45, 7.936], [1.223, 1.496, 5.488], [2.843, 10.094, 10.785], [1.191, 3.04, 16.507], [8.544, 4.627, 5.456], [2.419, 8.689, 10.144], [0.797, 4.043, 5.48], [9.899, 3.464, 11.225], [3.434, 2.932, 5.772], [6.946, 10.172, 10.126], [5.918, 7.465, 7.249], [4.088, 4.281, 7.871], [10.306, 6.548, 5.478], [6.591, 8.752, 13.474], [8.363, 1.619, 7.822], [0.286, 5.98, 8.617], [10.163, 6.159, 10.113], [2.669, 10.062, 6.322], [7.341, 7.692, 12.402], [9.507, 0.617, 8.444], [7.537, 9.067, 9.077], [5.611, 6.534, 8.542], [2.092, 7.518, 6.308], [8.942, 9.605, 8.549], [4.738, 3.371, 6.674], [8.207, 1.411, 11.784], [9.945, 1.142, 9.892], [7.131, 2.637, 8.212], [1.788, 3.089, 7.734], [3.075, 7.476, 11.001], [5.706, 2.26, 7.445], [6.842, 6.506, 6.312], [7.091, 5.166, 10.572], [3.115, 1.891, 12.68], [0.729, 1.543, 16.214], [6.119, 10.003, 14.474], [8.895, 8.004, 11.827], [5.067, 3.414, 13.171], [6.189, 7.471, 11.271], [5.0, 0.595, 13.994], [0.765, 8.56, 10.616], [9.709, 1.863, 11.296], [10.321, 7.371, 11.219], [1.808, 2.898, 6.096], [3.081, 8.616, 6.956], [2.148, 8.763, 16.543], [2.069, 8.956, 23.54], [7.494, 0.367, 17.665], [5.569, 8.954, 23.536], [8.665, 5.716, 15.909], [0.302, 6.573, 19.437], [7.252, 3.409, 16.777], [3.82, 2.556, 23.102], [9.114, 5.547, 19.876], [2.574, 9.356, 18.36], [9.796, 8.045, 18.441], [5.829, 2.724, 19.135], [3.822, 4.026, 21.711], [7.321, 4.025, 21.72], [2.062, 4.16, 17.963], [2.078, 6.513, 23.484], [1.864, 2.643, 19.357], [0.319, 4.029, 21.723], [7.319, 2.552, 23.106], [7.504, 0.311, 14.692], [2.01, 7.8, 19.454], [9.069, 6.512, 23.491], [3.731, 6.512, 19.396], [8.693, 10.28, 16.081], [0.558, 5.728, 17.636], [10.037, 4.483, 13.802], [2.022, 5.276, 19.852], [2.073, 3.704, 23.532], [7.323, 1.3, 21.52], [5.484, 4.14, 17.307], [3.828, 6.554, 21.525], [0.312, 1.303, 21.525], [0.755, 6.662, 14.946], [5.572, 5.143, 22.008], [0.317, 9.274, 21.726], [7.322, 6.552, 21.529], [2.061, 0.115, 19.864], [3.818, 9.274, 21.719], [9.067, 3.703, 23.54], [0.293, 1.402, 19.455], [3.979, 1.705, 19.32], [3.821, 7.805, 23.112], [8.727, 3.69, 15.377], [0.319, 7.808, 23.119], [9.069, 5.144, 22.015], [8.209, 8.309, 16.114], [5.571, 1.26, 23.472], [7.32, 7.804, 23.116], [3.818, 1.299, 21.52], [9.097, 10.388, 19.833], [7.322, 9.272, 21.721], [5.571, 6.51, 23.485], [10.007, 7.106, 16.343], [0.318, 2.556, 23.11], [3.762, 3.006, 17.823], [5.57, 10.388, 22.003], [0.321, 6.555, 21.534], [9.067, 8.955, 23.544], [2.068, 10.391, 22.008], [5.567, 3.702, 23.532], [5.813, 9.578, 17.989], [2.171, 8.949, 13.861], [6.268, 6.029, 17.281], [5.683, 0.213, 19.793], [2.068, 1.264, 23.476], [9.068, 10.392, 22.009], [7.44, 1.57, 19.376], [2.072, 5.145, 22.01], [4.368, 8.275, 18.586], [9.066, 1.261, 23.483], [7.588, 3.505, 13.925], [0.592, 0.589, 17.57], [1.625, 0.61, 15.184], [8.725, 9.032, 19.092], [9.174, 2.499, 19.243], [1.63, 3.496, 11.972], [6.748, 6.865, 15.327], [0.428, 1.47, 12.289], [5.687, 9.255, 15.885], [9.677, 1.67, 15.68], [5.454, 5.495, 19.861], [7.269, 6.378, 19.211], [10.391, 9.218, 15.458], [2.005, 0.146, 12.506], [0.22, 5.835, 13.791], [4.01, 0.264, 17.908], [8.278, 4.527, 12.261], [0.616, 6.569, 12.422], [2.83, 6.975, 12.99], [3.547, 5.501, 17.732], [2.804, 4.763, 13.349]]}, "structure_after_r2SCAN": {"cell_angstrom": [10.5, 10.5, 29.0], "elements": "O Si O Si O O Si Si O Si O Si O O O O Si O O O O Si Si O O O Si O O O O O Si O O O O Si O O O O Si O O Si Si Si O O O Si O O Si O O O O O O Si Si O O O O O Si Si Si Si O O O O O Hf O Hf O Hf O O O O Hf O O O Hf O O O Hf Hf O O O O O Hf O O O Hf O O O O O Hf Hf Hf Hf Hf Hf O O Hf O O O O Hf Hf O Hf O O Hf O Hf O O O O Hf Hf Hf O O O O O Be O Lu Lu O O O O Lu O Lu Be O Lu O Lu O O", "tags": "1100011110000011101010000110011010101000100101000000110010011111111111001212111211112212122112111112212212221221121221222122121222221111221212111111111111111111111", "positions_angstrom": [[7.384, 8.662, 18.725], [6.898, 1.165, 10.796], [5.775, 4.204, 5.717], [0.482, 7.724, 6.36], [7.397, 4.171, 7.727], [2.569, 3.734, 10.169], [4.694, 1.87, 12.809], [1.569, 9.486, 15.061], [7.655, 6.374, 13.256], [7.151, 4.893, 6.28], [1.87, 5.605, 8.596], [2.647, 4.184, 8.606], [4.549, 8.046, 6.618], [10.038, 4.964, 7.592], [6.93, 2.413, 9.782], [4.832, 6.221, 13.86], [6.6, 6.508, 9.902], [0.224, 9.252, 5.816], [7.831, 7.524, 9.48], [6.677, 8.81, 7.731], [5.512, 1.283, 11.56], [1.114, 0.074, 6.269], [10.056, 5.0, 5.961], [2.691, 8.866, 8.522], [0.391, 0.531, 7.637], [4.869, 4.188, 15.445], [4.428, 4.629, 13.96], [0.072, 7.45, 7.936], [1.223, 1.496, 5.488], [2.957, 10.048, 10.748], [1.244, 3.11, 16.32], [8.544, 4.627, 5.456], [2.476, 8.65, 10.134], [0.797, 4.043, 5.48], [9.829, 3.531, 11.223], [3.434, 2.932, 5.772], [6.988, 10.175, 10.15], [5.918, 7.465, 7.249], [4.088, 4.281, 7.871], [10.306, 6.548, 5.478], [6.602, 8.747, 13.353], [8.363, 1.619, 7.822], [0.286, 5.98, 8.617], [10.139, 6.168, 10.085], [2.669, 10.062, 6.322], [7.369, 7.674, 12.316], [9.507, 0.617, 8.444], [7.537, 9.067, 9.077], [5.611, 6.534, 8.542], [2.092, 7.518, 6.308], [8.942, 9.605, 8.549], [4.738, 3.371, 6.674], [8.161, 1.526, 11.797], [9.909, 1.155, 9.903], [7.131, 2.637, 8.212], [1.788, 3.089, 7.734], [3.104, 7.406, 10.954], [5.706, 2.26, 7.445], [6.842, 6.506, 6.312], [7.083, 5.155, 10.576], [3.093, 1.935, 12.596], [0.87, 1.575, 16.048], [6.136, 10.039, 14.298], [8.944, 7.996, 11.814], [5.13, 3.424, 13.044], [6.182, 7.454, 11.229], [4.978, 0.618, 13.893], [0.823, 8.551, 10.671], [9.676, 1.93, 11.275], [10.356, 7.337, 11.202], [1.808, 2.898, 6.096], [3.081, 8.616, 6.956], [2.273, 8.804, 16.315], [2.227, 9.165, 23.29], [7.612, 0.479, 17.372], [5.727, 9.163, 23.286], [8.742, 5.734, 15.913], [0.456, 6.743, 19.204], [7.421, 3.281, 17.164], [3.978, 2.766, 22.852], [9.272, 5.714, 19.648], [2.671, 9.555, 18.091], [9.884, 8.168, 18.195], [5.769, 2.966, 19.094], [3.98, 4.235, 21.461], [7.479, 4.234, 21.47], [2.154, 4.275, 17.759], [2.236, 6.722, 23.234], [1.962, 2.818, 19.173], [0.477, 4.238, 21.473], [7.476, 2.761, 22.856], [7.533, 0.361, 14.397], [2.131, 7.985, 19.19], [9.226, 6.721, 23.241], [3.86, 6.692, 19.152], [8.704, 10.299, 15.782], [0.686, 5.838, 17.434], [10.058, 4.419, 13.846], [2.165, 5.459, 19.618], [2.231, 3.914, 23.282], [7.481, 1.509, 21.27], [5.541, 4.248, 17.307], [3.985, 6.763, 21.276], [0.47, 1.512, 21.275], [0.817, 6.691, 14.79], [5.73, 5.352, 21.758], [0.475, 9.484, 21.476], [7.48, 6.762, 21.279], [2.275, 0.304, 19.654], [3.976, 9.483, 21.469], [9.225, 3.913, 23.29], [0.41, 1.516, 19.228], [4.023, 1.831, 19.115], [3.978, 8.014, 22.862], [8.886, 3.748, 15.458], [0.477, 8.017, 22.869], [9.227, 5.354, 21.766], [8.285, 8.327, 15.858], [5.728, 1.47, 23.222], [7.477, 8.014, 22.866], [3.976, 1.508, 21.27], [9.319, 10.537, 19.557], [7.479, 9.481, 21.471], [5.729, 6.719, 23.235], [10.07, 7.184, 16.174], [0.476, 2.766, 22.86], [3.814, 3.096, 17.577], [5.728, 10.597, 21.753], [0.479, 6.764, 21.284], [9.225, 9.165, 23.294], [2.226, 10.601, 21.758], [5.725, 3.911, 23.282], [5.92, 9.751, 17.83], [2.195, 8.967, 13.668], [6.388, 6.085, 17.12], [5.836, 0.445, 19.516], [2.225, 1.474, 23.226], [9.226, 10.601, 21.759], [7.525, 1.979, 18.838], [2.23, 5.354, 21.76], [4.481, 8.432, 18.349], [9.223, 1.47, 23.233], [7.562, 3.598, 14.195], [0.975, 0.634, 17.409], [1.704, 0.657, 14.954], [8.851, 9.219, 18.849], [9.382, 2.677, 18.959], [1.607, 3.555, 11.972], [6.743, 6.906, 15.191], [0.395, 1.539, 12.261], [5.788, 9.32, 15.732], [9.773, 1.647, 15.645], [5.599, 5.686, 19.611], [7.445, 6.565, 18.979], [10.473, 9.284, 15.285], [1.972, 0.172, 12.352], [0.252, 5.772, 13.725], [4.123, 0.412, 17.653], [8.124, 4.412, 12.298], [0.654, 6.43, 12.338], [2.834, 6.95, 12.954], [3.695, 5.589, 17.535], [2.863, 4.731, 13.385]]}, "run_times": ["melt and quench of 2 cells with the learned potential PET-MAD, 64 runs (163 atoms): 2,660 to 5,688 s each on 4 vCPUs (AMD EPYC, Intel Xeon).", "r²SCAN relaxation, 128 runs (163 atoms): 134 to 571 s each on 16 vCPUs (AMD EPYC, Intel Xeon).", "HSE06 single point, 4 runs (163 atoms): 427 to 854 s each on 16 vCPUs (AMD EPYC, Intel Xeon)."]}